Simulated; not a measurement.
{"formula": "Mg3MoN4", "space_group": "Pmn2_1", "property": "refractive index and optical absorption", "method": {"name": "r²SCAN by independent particles, moved to HSE06's gap, without excitons, local fields, phonons or spin–orbit coupling", "program": "dft", "known_error": "In our tests on 54 crystals with direct gaps over 1.2 eV, it missed the refractive index measured below the gap by 3% on average, while Abbe numbers were about a quarter too high, and absorption near the edge was often only half the measured."}, "notes": ["Coordinates of k are in the reciprocal axes of the conventional cell.", "The remaining notes are on the crystal's structure and ground state.", "The gap in r²SCAN is typically 20 to 30% too narrow, by our tests."], "caution": "The crystal's structure or ground state is in some doubt; see the notes after the results.", "structure": {"cell": {"a": 6.727, "b": 5.816, "c": 5.227}, "sites": [["Mg", "2a", 0, 0.1612, 0], ["Mg", "4b", 0.2476, 0.3309, 0.4993], ["Mo", "2a", 0, 0.8293, 0.4905], ["N", "2a", 0, 0.1351, 0.5967], ["N", "2a", 0, 0.8266, 0.1379], ["N", "4b", 0.2306, 0.6774, 0.5974]], "relaxed_in": "r²SCAN", "starting_structure": "a calculated one from the Materials Project"}, "values": {"refractive_index_at_long_wavelengths": 2.28, "electronic_permittivity": 5.2, "refractive_index_at_589_nm": 2.37, "refractive_index_at_589_nm_by_polarisation": {"along a": 2.37, "along b": 2.36, "along c": 2.39}, "birefringence_at_long_wavelengths": 0.028, "birefringence_at_589_nm": 0.032, "abbe_number": 19, "onset_of_direct_absorption_at_1_per_μm_eV": 4.32, "onset_above_band_gap_eV": 0.07, "onset_of_direct_absorption_at_10_per_μm_eV": 4.39, "direct_absorption_at_589_nm_per_μm": 0, "efficiency_of_an_ideal_solar_cell_0.5_μm_thick_by_direct_absorption_percent": 0.0}, "ground_state": {"method": "r²SCAN", "program": "dft", "energy_above_hull_meV_per_atom": 0, "magnetic_order": "none"}, "notes_on_the_results": {"notes": ["Every transition is moved up by 0.80 eV, which makes the least direct gap 4.32 eV, as in HSE06. The band gap in HSE06 is 4.26 eV, and without phonons nothing is absorbed between the two.", "The transition across r²SCAN's least direct gap, at the zone-boundary point k = (0.5, 0, 0.5), is allowed: its Kane energy 2|p|²/m is 1.0 eV, as a mean over polarisations (1.4 along a, 0.25 along b and 1.4 along c). Several states lie at each end, and the Kane energy is summed over those at one end.", "The polarisations' onsets lie close together: their spread, from where one reaches 1 per μm to where all do, is 0.02 eV.", "Up to 11 eV, the mean ε₂, smoothed, has peaks of 7.9 at 5.0 eV and 8.9 at 7.3 eV.", "The onsets share the error of HSE06's gap. In our tests on crystals other than halides to which it gave 4 to 6 eV, HSE06 missed 14 measured band gaps by 0.4 eV on average, nearly always too narrow, and 28 edges of absorption by as much, either way.", "The remaining notes are on the crystal's structure and ground state.", "Learned potentials relaxed some other structures of this formula and put them higher, and DFT didn't calculate them, so one may still be lower."]}, "run_times": {"this_property": ["HSE06 single point with band energies (16 atoms, 36 k-points, bands at 6 k-points): 45 s on 16 vCPUs (AMD EPYC).", "r²SCAN single point with independent-particle optics, 2 runs (16 atoms, 96 k-points): 15 s (1 k-point for the optics, 38 empty bands) and 2.1 min (56 empty bands) on 4 vCPUs (AMD EPYC).", "Together these used 21 vCPU-minutes."]}}